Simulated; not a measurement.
{"formula": "ZrB12", "space_group": "Fm-3m", "property": "the elastic constants, and the bulk, shear and Young's moduli, in a hybrid", "method": {"name": "small strains in a hybrid, starting from the crystal as relaxed in PBE0", "program": "dft", "run_in": "PBE0", "as_run": ["The DFT code strained the relaxed crystal in PBE0. Its stresses are corrected for a coarse k-mesh by runs of r²SCAN. r²SCAN has next to no gap there, so a second coarse mesh checks that correction. With unscreened exchange a metal's shear constants may be further off."], "in_general": "The crystal is strained slightly along each independent direction, in the hybrid that relaxed it and its own magnetic order. Each cell's atoms are relaxed on a coarse k-mesh, and r²SCAN's change of stress on a fine one corrects for that, except in a magnetic or correlated insulator, or where a strain nearly closes r²SCAN's gap. The moduli are Hill's means at 0 K. The DFT code relaxes the crystal and each strained cell's atoms, and gives the stresses. Our own scripts combine them and fit the constants.", "caveats": ["Those differ slightly, which adds to the error of any difference between the runs, and can by itself fail a check."]}, "caution": "Some of these results are doubtful; see the notes after them.", "values": {"bulk_modulus_in_GPa": 247, "shear_modulus_in_GPa": 210, "Young's_modulus_in_GPa": 490}, "structure": {"cell": {"a": 7.367}, "sites": [["Zr", "4a", 0, 0, 0], ["B", "48i", 0.5, 0.1697, 0.1697]], "relaxed_in": "PBE0", "starting_structure": "a measured one from the Crystallography Open Database"}, "notes_on_the_results": {"notes": ["The DFT code strained the relaxed crystal in PBE0. Its stresses are corrected for a coarse k-mesh by runs of r²SCAN. r²SCAN has next to no gap there, so a second coarse mesh checks that correction. With unscreened exchange a metal's shear constants may be further off.", "Elastic constants in GPa (atoms relaxed under strains of about 2%): C₁₁ = 438, C₁₂ = 152, C₄₄ = 271.", "A polycrystal, by Hill's mean: bulk modulus 247 GPa, shear modulus 210 GPa, Young's modulus 490 GPa, Poisson's ratio 0.17.", "With 216 k-points on the coarse mesh in place of 125, the bulk and shear moduli are 247 and 218 GPa, and single strains' stiffnesses move by up to 11%.", "Held at PBE0's lattice and not its own, and with its atoms relaxed, r²SCAN gives a bulk modulus of 249 GPa and a shear modulus of 220 GPa."], "on_the_method": {"caveats": ["With 216 k-points on the coarse mesh in place of 125, the bulk and shear moduli are 247 and 218 GPa, and single strains' stiffnesses move by up to 11%."]}}, "run_times": {"this_calculation": ["r²SCAN relaxation in a fixed cell for the elastic constants, 3 runs (13 atoms, 11×11×11 k-mesh): from 5 s (3 steps) to 15 s (5 steps) on 16 vCPUs (AMD EPYC), summing to 32 s.", "PBE0 relaxation in a fixed cell for the elastic constants, 2 runs (13 atoms, 5×5×5 k-mesh): 39 s (4 steps) and 50 s (5 steps) on 16 vCPUs (AMD EPYC).", "r²SCAN single point for the elastic constants, 4 runs (13 atoms): from 4 s (5×5×5 k-mesh) to 5 s (6×6×6 k-mesh) on 4 vCPUs (AMD EPYC), summing to 18 s.", "r²SCAN single point for the elastic constants, 2 runs (13 atoms, 11×11×11 k-mesh): 3 to 5 s each on 16 vCPUs (AMD EPYC).", "PBE0 single point for the elastic constants, 2 runs (13 atoms, 6×6×6 k-mesh): 23 to 41 s each on 16 vCPUs (AMD EPYC).", "Together these used 53 vCPU-minutes."]}}